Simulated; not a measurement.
{"formula": "SiO2", "space_group": "P3_221", "property": "point defect", "of": {"defect": "interstitial Li"}, "method": {"name": "HSE06 supercell at one k-point, with the atoms relaxed from where r²SCAN left them after a search in PBEsol, and corrected for its size, with r²SCAN's changes of energy in a larger supercell of 162 atoms", "program": "VASP 6.6.1, with our DFT code for the band gap and the permittivities, and pydefect 0.10.1 for the correction", "known_error": "This sort of defect wasn't checked systematically, but donors' levels deeper than 0.1 eV were 0.3 eV from measured ones on average, and anion vacancies' 0.5 eV; those tests had no larger supercell and no relaxation in the hybrid."}, "notes": ["Charges from +1 to −1 were calculated, in a supercell of 72 atoms whose images lie 9.8 Å apart. There, at one mean-value k-point, away from Γ, VASP relaxed nine defect structures with PBEsol, and then, with r²SCAN, the best at each charge that the defect held. A relaxation stops, often at its first step in the second functional, once it is predicted to gain under 4 meV more in the first or 8 meV in the second, and that gain is counted. One that runs out of steps may have up to 50 meV left. The size correction (after Kumagai and Oba) uses a static permittivity of 4.4 to 4.6 by axis.", "Only the nearest neighbours are listed, so longer bonds may be left out.", "The remaining notes are on the crystal's structure and ground state.", "The gap in r²SCAN is typically 20 to 30% too narrow, by our tests."], "caution": "Some of these results are doubtful; see the notes after them.", "values": {"host_band_gap_eV": 7.81, "stable_charges": [1, 0], "further_charges_may_be_stable": true, "transition_levels": [{"charges": "+1/0", "above_valence_band_eV": null, "below_conduction_band_eV": null}]}, "structure": {"cell": {"a": 4.923, "c": 5.418}, "sites": [["Si", "3a", 0.4693, 0, "2/3"], ["O", "6c", 0.1448, 0.7315, 0.5483]], "relaxed_in": "r²SCAN", "starting_structure": "a measured one from the Crystallography Open Database"}, "ground_state": {"method": "r²SCAN", "program": "our DFT code", "energy_above_hull_meV_per_atom": 0, "magnetic_order": "none"}, "notes_on_the_results": {"notes": ["VASP then relaxed the perfect cell and two of the defect's structures in HSE06, on the same lattice. The perfect cell's atoms moved by up to 0.02 Å, which gained 0.05 eV, and the defect's structures were given the same moves beforehand. The valence-band top is the perfect cell's highest level, moved by r²SCAN's step from its k-point to the true top. The gap of 7.81 eV is HSE06's by our DFT code on r²SCAN's structure, plus the 0.03 eV by which relaxing widened it at the cell's k-point.", "With r²SCAN, VASP also relaxed the states that are stable or nearly so in a larger supercell, of 162 atoms whose images lie 13.8 Å apart, and corrected them likewise. That changed their energies by −0.01 eV at +1 and −0.06 eV at 0. HSE06 wasn't run in that cell, and its energies at those charges are given the same changes.", "As the Fermi level rises through the gap, the defect's charge goes from +1 to 0. (+1/0) isn't settled: at a charge of 0, the study in r²SCAN, with self-interaction taken out, traps its electron, and the hybrid binds it less than that study does, and by under 0.6 eV if at all, starting from a structure from that study. It isn't known whether the defect can turn negative.", "Counting from the valence-band top, the study from r²SCAN's energies, in HSE06's gap of 7.78 eV on r²SCAN's structure, has (+1/0) at 6.37 eV. That study's energy at a charge of 0 isn't plain r²SCAN's, whose self-interaction tends to spread a carrier. The trapped electron's energy is taken from its orbital, as calculated in the same structure without that carrier. Not all of that study's levels are settled.", "At a charge of +1, it has 4 O at 1.96 Å.", "The defect's own relaxation in HSE06 gained 0.01 eV at +1. With self-interaction taken out, the study in r²SCAN traps an electron 1.41 eV from the conduction-band bottom, at a charge of 0. Methods can differ by half an eV or more on such a carrier, even on one structure.", "These further numbers aren't settled. A state at a charge of 0 isn't counted, since a carrier is bound less than in r²SCAN with its self-interaction taken out. If it is counted, then by HSE06's own states, at +1 and 0, (+1/0) lies 0.42 eV below the conduction-band bottom.", "No starting structure put a second electron into the first one's distortion, so a state with two may lie lower than any here, which would deepen its level or add one.", "HSE06 often makes so wide a gap too narrow, by a few tenths of an eV or, in the widest, by over 2 eV, so levels may lie further from one edge or both than is given, and one just inside the true gap may be missed."]}, "run_times": {"this_property": ["Our DFT code, r²SCAN single point (9 atoms, 5×5×5 k-mesh): 3 s on 4 vCPUs (AMD EPYC).", "Our DFT code, HSE06 single point with band energies (9 atoms, 4×4×4 k-mesh, bands at 3 k-points): 11 s on 16 vCPUs (AMD EPYC).", "Our DFT code, r²SCAN single point with band energies (9 atoms, 180 k-points, bands at 4 k-points): 4 s on 4 vCPUs (AMD EPYC).", "Our DFT code, r²SCAN DFPT Γ-point phonons, permittivity and Born charges with their ground state (9 atoms, 5×5×5 k-mesh, 5×5×5 k-mesh for the density and further k-points of its own for the field's response): 11 s on 16 vCPUs (AMD EPYC).", "pydefect, finite-size charge corrections, 19 runs: 1 to 3 s each on 4 vCPUs, summing to 47 s.", "Its runs, timed or not, include those on the perfect crystal, and the semilocal search for the defect's structures."]}}